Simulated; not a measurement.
{"formula": "Pd9In2Bi", "space_group": "P4/mmm", "property": "Bader charges", "method": {"name": "r²SCAN, with Bader's analysis of the density", "program": "our DFT code", "known_error": "In our tests on over 100 crystals, our DFT code's and VASP's mean charges of an element differed by 0.01 e in the median, and by about 0.3 e at most, in perchlorates, where our DFT code's match a calculation with all the electrons."}, "notes": ["A Bader charge is not an oxidation state: in a salt it's usually smaller, and in an alloy it also counts how the atoms share the space.", "Our own script averages the atoms' charges, and gives any maximum of the density on a bond between two like atoms of a non-metal or metalloid to those atoms.", "Electrons between the atoms, as in an electride, count as an atom's unless the density has a maximum there.", "The values leave out spin–orbit coupling."], "values": {"mean_charges_e": {"Pd": -0.27, "In": 0.85, "Bi": 0.72}, "mean_basin_volumes_Å3": {"Pd": 16.5, "In": 14.7, "Bi": 18.3}}, "structure": {"cell": {"a": 4.022, "c": 12.141}, "sites": [["Pd", "1a", 0, 0, 0], ["Pd", "2e", 0, 0.5, 0.5], ["Pd", "2g", 0, 0, 0.334], ["Pd", "4i", 0, 0.5, 0.1718], ["In", "2h", 0.5, 0.5, 0.3384], ["Bi", "1c", 0.5, 0.5, 0]], "relaxed_in": "r²SCAN", "starting_structure": "a calculated one from the Alexandria database"}, "ground_state": {"method": "r²SCAN", "program": "our DFT code", "energy_above_hull_meV_per_atom": 13, "magnetic_order": "none"}, "run_times": {"this_property": ["Our DFT code, r²SCAN single point with Bader charges (12 atoms, 432 k-points): 36 s on 4 vCPUs (AMD EPYC)."]}}